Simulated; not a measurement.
{"formula": "Cu2ZnSnSe3S", "space_group": "P1", "property": "phonon spectrum", "method": {"name": "harmonic phonons by finite displacements in r²SCAN", "program": "The DFT code for the forces and phonopy 4.13 for the dynamical matrices, with our own scripts for the force constants, their interpolation and the sums", "known_error": "In our tests of r²SCAN on insulators without moments, the highest optical frequency at Γ, without any longitudinal shift, was typically 1.3% from the measured one (91 crystals) and the entropy at 298 K 1.2% (62), with nine in ten within about 6 and 4%, but one soft polar mode was 30% too low. Those tests had phonopy's usual interpolation, and not this one, which hasn't been tested against measurement. It's least sure for the softest sound waves, which it can make too stiff or too soft, and so for the displacements, above all in layers, chains or molecules."}, "notes": ["The force constants are from frozen waves at 8 distinct wavevectors, on a superlattice that is at least 11 Å across.", "The sums over the modes are given whether or not the crystal survives to each temperature, and leave out anharmonicity and thermal expansion.", "An instability between the calculated wavevectors could be missed, as could a weak one to a uniform strain.", "The Debye temperature is that of a Debye spectrum with the same mean frequency, and can lie far from the usual one, which rests on the sound waves.", "Wavevectors q are in the reciprocal axes of the conventional cell.", "The values leave out spin–orbit coupling.", "The remaining notes are on the crystal's structure and ground state.", "r²SCAN puts Cu's and Ag's filled d levels too high, so such a compound's gap is typically 0.6 to 1.1 eV too narrow, and can close."], "caution": "Some of these results are doubtful; see the notes after them.", "structure": {"cell": {"a": 5.625, "b": 5.627, "c": 6.872, "alpha": 114.05, "beta": 113.9, "gamma": 90.16}, "sites": [["Cu", "1a", 0, 0, 0], ["Cu", "1a", 0.2953, 0.7635, 0.5282], ["Zn", "1a", 0.5277, 0.4827, 0.0084], ["Sn", "1a", 0.7702, 0.2402, 0.5157], ["Se", "1a", 0.1623, 0.6411, 0.7755], ["Se", "1a", 0.3739, 0.373, 0.2542], ["Se", "1a", 0.9134, 0.8537, 0.2547], ["S", "1a", 0.6448, 0.1129, 0.7714]], "relaxed_in": "r²SCAN", "starting_structure": "a calculated one from the Materials Project"}, "values": {"has_imaginary_modes": false, "highest_frequency_cm-1": 316, "optical_frequencies_at_gamma_cm-1": [63, 66, 79, 83, 88, 89, 138, 144, 162, 174, 177, 179, 186, 197, 202, 206, 224, 226, 280, 288, 308], "frequencies_at_zone_boundary_cm-1": {"q = (1/2, 1/2, 1/2)": [50, 50, 53, 53, 58, 61, 80, 83, 126, 132, 138, 148, 174, 177, 180, 194, 199, 204, 207, 227, 228, 282, 289, 310], "q = (1/2, 1/2, 0)": [50, 51, 53, 53, 57, 62, 79, 84, 125, 134, 142, 145, 174, 175, 180, 196, 200, 202, 208, 225, 228, 282, 290, 309], "q = (0, 0, 1/2)": [52, 57, 58, 61, 64, 67, 71, 76, 104, 119, 144, 153, 176, 177, 186, 192, 202, 206, 208, 227, 232, 281, 291, 314], "q = (0, 1/2, 1/2)": [53, 58, 66, 67, 68, 75, 86, 88, 112, 122, 137, 148, 174, 179, 180, 188, 191, 201, 216, 223, 233, 282, 292, 315], "q = (1/2, 0, 1/2)": [53, 58, 63, 68, 69, 76, 87, 89, 112, 121, 138, 150, 176, 176, 178, 182, 197, 201, 213, 223, 235, 282, 294, 316], "q = (1/2, 0, 0)": [54, 56, 62, 69, 72, 74, 88, 89, 113, 120, 140, 145, 175, 180, 181, 187, 190, 202, 213, 227, 233, 283, 291, 314], "q = (0, 1/2, 0)": [55, 55, 65, 68, 70, 74, 86, 89, 116, 119, 140, 144, 175, 178, 182, 188, 192, 201, 214, 225, 233, 282, 294, 313]}, "dispersion_cm-1": {"(ζ, 0, 0)": {"ζ = 0": [0, 0, 0, 63, 66, 79, 83, 88, 89, 138, 145, 162, 174, 177, 179, 186, 197, 202, 206, 224, 226, 280, 288, 308], "ζ = 1/8*": [18, 21, 35, 64, 67, 75, 83, 85, 91, 138, 144, 159, 174, 177, 180, 186, 196, 202, 208, 224, 227, 280, 288, 309], "ζ = 1/4*": [34, 40, 63, 65, 70, 73, 82, 83, 92, 138, 142, 153, 175, 178, 182, 187, 193, 202, 210, 225, 230, 281, 289, 311], "ζ = 3/8*": [46, 54, 62, 67, 72, 78, 85, 91, 96, 131, 140, 147, 175, 179, 182, 187, 191, 202, 212, 226, 232, 283, 291, 313], "ζ = 1/2": [54, 56, 62, 69, 72, 74, 88, 89, 113, 120, 140, 145, 175, 180, 181, 187, 190, 202, 213, 227, 233, 283, 291, 314]}, "(0, ζ, 0)": {"ζ = 0": [0, 0, 0, 63, 66, 79, 83, 88, 89, 138, 145, 162, 174, 177, 179, 186, 197, 202, 206, 224, 226, 280, 288, 308], "ζ = 1/8*": [18, 21, 35, 64, 67, 76, 82, 88, 89, 138, 144, 159, 174, 178, 179, 187, 196, 202, 208, 224, 227, 280, 288, 309], "ζ = 1/4*": [34, 40, 63, 65, 69, 75, 81, 86, 90, 137, 142, 153, 175, 178, 180, 187, 194, 202, 211, 225, 230, 281, 291, 311], "ζ = 3/8*": [46, 55, 62, 65, 74, 77, 84, 90, 97, 131, 141, 147, 175, 178, 181, 187, 193, 201, 213, 225, 232, 282, 293, 312], "ζ = 1/2": [55, 55, 65, 68, 70, 74, 86, 89, 116, 119, 140, 144, 175, 178, 182, 188, 192, 201, 214, 225, 233, 282, 294, 313]}, "(0, 0, ζ)": {"ζ = 0": [0, 0, 0, 63, 66, 79, 83, 88, 89, 138, 145, 162, 174, 177, 179, 186, 197, 202, 206, 224, 226, 280, 288, 308], "ζ = 1/8*": [18, 18, 31, 63, 65, 77, 81, 85, 88, 139, 145, 159, 174, 177, 180, 187, 198, 203, 207, 224, 226, 280, 288, 309], "ζ = 1/4*": [34, 35, 59, 62, 65, 73, 76, 79, 83, 141, 142, 154, 175, 177, 182, 190, 200, 204, 207, 226, 228, 280, 289, 311], "ζ = 3/8*": [47, 48, 60, 62, 68, 71, 73, 78, 88, 131, 143, 153, 176, 177, 185, 192, 201, 205, 208, 227, 231, 281, 290, 313], "ζ = 1/2": [52, 57, 58, 61, 64, 67, 71, 76, 104, 119, 144, 153, 176, 177, 186, 192, 202, 206, 208, 227, 232, 281, 291, 314]}}, "density_of_states": {"bin_width_cm-1": 20, "percent_of_modes": [0, 1, 9, 17, 7, 2, 7, 6, 9, 12, 9, 8, 0, 0, 8, 4]}, "mean_frequency_cm-1": 155, "mean_frequency_by_element_cm-1": {"Cu": 116, "Zn": 142, "Sn": 138, "Se": 156, "S": 263}, "debye_temperature_of_the_mean_frequency_K": 298, "widest_gap_cm-1": 45, "branch_groups": [{"branches": 12, "range_cm-1": [0, 162], "kinetic_energy_percent": {"Cu": 40, "Se": 27, "Sn": 16, "Zn": 15}}, {"branches": 7, "range_cm-1": [174, 216], "kinetic_energy_percent": {"Se": 66, "Cu": 15, "Zn": 15}}, {"branches": 2, "range_cm-1": [223, 235], "kinetic_energy_percent": {"Se": 57, "Sn": 40}}, {"branches": 2, "range_cm-1": [280, 294], "kinetic_energy_percent": {"S": 83}}, {"branches": 1, "range_cm-1": [308, 316], "kinetic_energy_percent": {"S": 83, "Sn": 15}}], "zero_point_energy_meV_per_atom": 28.9, "vibrational_free_energy_meV_per_atom": {"50 K": 28, "100 K": 23, "200 K": 1, "298 K": -32, "600 K": -176, "1000 K": -427}, "vibrational_entropy_J_per_K_mol_atoms": {"50 K": 5.1, "100 K": 13.9, "200 K": 27.5, "298 K": 36.7, "600 K": 53.6, "1000 K": 66.2}, "isochoric_heat_capacity_J_per_K_mol_atoms": {"50 K": 8.8, "100 K": 16.6, "200 K": 22.1, "298 K": 23.6, "600 K": 24.6, "1000 K": 24.8}, "isochoric_specific_heat_at_298_K_J_per_g_K": 0.325, "mean_on_site_force_constant_N_per_m": {"Cu": 61, "Zn": 95, "Sn": 179, "Se": 131, "S": 141}, "rms_displacement_along_one_axis_at_298_K_Å": {"Cu": 0.13, "Zn": 0.115, "Sn": 0.097, "Se": 0.1, "S": 0.1}, "rms_displacement_along_one_axis_at_0_K_Å": {"Cu": 0.054, "Zn": 0.049, "Sn": 0.039, "Se": 0.043, "S": 0.051}, "rms_displacement_by_axis_at_298_K_Å": {"Cu": {"a": 0.132, "b": 0.13, "c": 0.13}, "Zn": {"a": 0.115, "b": 0.115, "c": 0.114}, "Sn": {"a": 0.097, "b": 0.097, "c": 0.096}, "Se": {"a": 0.098, "b": 0.1, "c": 0.101}, "S": {"a": 0.1, "b": 0.099, "c": 0.097}}}, "ground_state": {"method": "r²SCAN", "program": "dft", "energy_above_hull_meV_per_atom": 16, "magnetic_order": "none"}, "notes_on_the_results": {"notes": ["For the interpolation, each force constant is shared among its pair's periodic images, with weights that fall as the seventh power of their distance, and the shares are then adjusted to meet Born and Huang's conditions of rotational invariance and zero stress. That leaves the modes at the superlattice's own wavevectors as they were calculated.", "With so small a gap the electrons are smeared by 0.15 eV, as a metal's are, which can put some of them across it.", "The band gap in r²SCAN is too small for Born charges, so the LO–TO splitting is left out near Γ, and the top of each band of modes may be too low. So may the highest frequency, and any gap between the bands may be too wide or not be real.", "The zone's boundary is listed only where a wave doubles the cell. The softest mode there has 41% of its kinetic energy on Se, 33% on Cu, 12% on Sn and 12% on Zn. Cu moves furthest.", "The dispersion's lines are in the reciprocal axes of the conventional cell, and run from Γ up to the wave that doubles the primitive cell. A point with * is interpolated, which is least sure for the lowest branches, and can make a real mode imaginary, or an imaginary one real. Without the LO–TO splitting, its longitudinal modes may be too low at ζ = 0, and any interpolated point is less sure."]}, "run_times": {"this_property": ["r²SCAN single point, 226 runs: from 30 s (8 atoms, 768 k-points) to 1.8 min (16 atoms, 384 k-points) on 16 vCPUs (AMD EPYC), summing to 4.3 h.", "phonopy, phonon spectrum and thermal properties from given force constants (8 atoms): 2 s on 4 vCPUs (AMD EPYC).", "phonopy, phonon spectrum and thermal properties from given force constants (8 atoms): 2 s on 1 vCPU (Intel Xeon).", "phonopy, phonon density of states from given force constants (8 atoms): 1 s on 1 vCPU (Intel Xeon).", "phonopy, phonon dispersion from given force constants (8 atoms): 1 s on 1 vCPU (Intel Xeon).", "Together these used 69 vCPU-hours."]}}